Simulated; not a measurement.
{"formula": "KAg2SbSe4", "space_group": "I-42m", "property": "relaxed structure and formation energy", "method": {"name": "r²SCAN+rVV10", "program": "dft"}, "notes": ["A learned potential took the relaxation's first steps, and DFT finished it. No distortion of lower symmetry was looked for, except any that an order of spins or orbitals brings, so the crystal may be unstable against one.", "The values with spin–orbit coupling rest on a further run, with no atom moved. All the others leave it out.", "The hull is built from a list of measured and predicted phases of these elements, in the same method. Most of those were relaxed by a learned potential and then loosely by DFT, which in a few left the potential's cell as it was.", "In our tests the cohesive energies of 22 transition metals missed by 0.4 eV per atom on average, and a compound carries its elements' errors in proportion.", "The formation energy is relative to bcc K, fcc Ag, rhombohedral Sb and trigonal Se.", "Our list of phases has no other structure of this formula, so none was compared.", "r²SCAN+rVV10 puts Cu's and Ag's filled d levels too high, so such a compound's gap is typically 0.6 to 1.1 eV too narrow, and can close."], "caution": "Some of these results are doubtful; see the notes after them.", "values": {"formation_energy_eV_per_atom": -0.428, "energy_above_hull_meV_per_atom": 31, "cohesive_energy_eV_per_atom": 3.04, "band_gap_eV": 0.09, "gap_is_direct": false, "least_direct_gap_eV": 0.62, "density_g_per_cm3": 5.16, "volume_Å3_per_atom": 27.85, "magnetic_order": "none", "formation_energy_with_spin_orbit_eV_per_atom": -0.425, "band_gap_with_spin_orbit_eV": 0.09, "least_direct_gap_with_spin_orbit_eV": 0.63, "dimensions_of_bonding": 3, "is_polar": false, "nearest_neighbours_Å": {"Sb–Se": 2.5, "Ag–Se": 2.69, "K–Se": 3.33}, "neighbours": {"K": "8 Se (4 at 3.33 and 4 at 3.57 Å) [KSe₈ triangular dodecahedron]", "Ag": "4 Se at 2.69 Å [AgSe₄, with angles of 95 and 147°]", "Sb": "4 Se at 2.50 Å [SbSe₄ tetrahedron]", "Se": "1 Sb at 2.50 Å, 2 Ag at 2.69 Å and 2 K at 3.33 and 3.57 Å"}, "lowest_mixture_of_other_formulas": [{"formula": "KSbSe2", "space_group": "P-1", "share_of_atoms": 0.5, "formation_energy_eV_per_atom": -0.814, "structure_is_from": "the Materials Project"}, {"formula": "AgSe2", "space_group": "Pa-3", "share_of_atoms": 0.25, "formation_energy_eV_per_atom": -0.088, "structure_is_by_analogy": true}, {"formula": "Ag2Se", "space_group": "P2_12_12_1", "share_of_atoms": 0.25, "formation_energy_eV_per_atom": -0.125, "structure_is_from": "the Materials Project"}], "energy_above_that_mixture_meV_per_atom": 31}, "structure": {"cell": {"a": 7.178, "c": 8.65}, "sites": [["K", "2a", 0, 0, 0], ["Ag", "4d", 0, 0.5, 0.25], ["Sb", "2b", 0, 0, 0.5], ["Se", "8i", 0.2031, 0.2031, 0.3372]], "relaxed_in": "r²SCAN+rVV10", "before_relaxation": {"source": "a calculated one from the Alexandria database", "space_group": "I-42m", "cell": {"a": 7.124, "c": 9.546}, "sites": [["K", "2a", 0, 0, 0], ["Ag", "4d", 0, 0.5, 0.25], ["Sb", "2b", 0, 0, 0.5], ["Se", "8i", 0.2045, 0.2045, 0.3448]]}}, "notes_on_the_results": {"notes": ["With a gap as narrow as this crystal's, r²SCAN+rVV10 can put the wrong valley lowest, as it does in Ge.", "Through its 4 Se, Ag shares corners with 4 Ag (Ag–Se–Ag 141°) and 4 Sb. Through its 4 Se, Sb shares corners with 8 Ag. That count leaves out K.", "No lower state came from starting with parallel spins.", "The band gap is indirect, from the zone-boundary point k = (0, 0, 1) to Γ. The least direct gap lies at the zone-boundary point k = (0, 0, 1). Here k is in the reciprocal axes of the conventional cell."], "on_the_method": {"known_error": "On compounds with a large volume per atom in our tests, it missed measured formation enthalpies by 0.06 eV per atom and volumes by 1.7% on average. Its competing phases and elements may have used any of our builds. Put on one zero, their energies agreed within 0.13 meV per atom in nine of ten, but about one magnetic run in fifty ended in another state."}}, "run_times": {"relaxation_and_ground_state": ["The learned potential PET-MAD, first guess at the structure, which DFT may not use (8 atoms): 13 s on 4 vCPUs (AMD EPYC).", "r²SCAN+rVV10 single point, 6 runs (8 atoms): from 10 s (144 k-points, light settings) to 20 s (384 k-points) on 4 vCPUs (Intel Xeon), summing to 89 s.", "r²SCAN+rVV10 relaxation (8 atoms, 72 k-points, 6 steps): 23 s on 4 vCPUs (Intel Xeon).", "r²SCAN+rVV10 relaxation (8 atoms, 192 k-points, 2 steps): 8 s on 16 vCPUs (Intel Xeon).", "r²SCAN+rVV10 single point with band energies (8 atoms, 192 k-points, bands at 106 k-points): 10 s on 16 vCPUs (AMD EPYC).", "r²SCAN+rVV10 single point with band energies (8 atoms, 192 k-points, bands at 6 k-points): 13 s on 4 vCPUs (Intel Xeon).", "r²SCAN+rVV10+SOC single point with band energies (8 atoms, 5×5×5 k-mesh, bands at 8 k-points): 13 s on 16 vCPUs (Intel Xeon).", "Together these used 17 vCPU-minutes."]}}